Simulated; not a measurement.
{"formula": "LaAsTe", "space_group": "Pnma", "property": "Seebeck coefficient against doping and temperature", "of": {"carriers": "electrons"}, "method": {"name": "Boltzmann equation at a constant relaxation time, on r²SCAN's bands with spin–orbit coupling and without rVV10", "program": "The DFT code and BoltzTraP2 26.3.1", "known_error": "In our tests on 18 doped crystals with gaps under 1 eV in r²SCAN, it missed 76 measured coefficients by 24 μV/K in the median, and nine in ten by under 100. Our checks add no k-points between the lines that a note describes, so a value can occasionally be off by several times what they show, above all where many bands cross near an edge, as in a supercell."}, "notes": ["The undoped values hang on the gap, and the coefficient above all on the assumption that electrons and holes have the same relaxation time.", "Each mass is that of one parabolic band with as many electrons and the same conductivity or Seebeck coefficient. Those are of the electrons alone, and count the undoped crystal's own among them.", "The values without an axis are for grains of all orientations side by side.", "While one sign of carrier conducts, the coefficient depends on how the relaxation time changes with energy, and not on its length. The second set of values has scattering in proportion to the density of states, which in doped crystals missed measurements by more, nearly always falling short, and sometimes had the wrong sign.", "Doping only moves the Fermi level in the static crystal's bands, which is crude at 10²¹ per cm³. Phonon drag and polarons are left out, and whether the crystal can be so doped or so heated isn't calculated."], "caution": "Some of these results are doubtful; see the notes after them.", "values": {"net_doping_per_cm3": [1e+18, 1e+19, 1e+20, 1e+21], "seebeck_coefficient_microvolt_per_K": {"300 K": [-328, -178, -67, -34], "600 K": [-44, -179, -140, -62], "900 K": [-10, -52, -173, -85]}, "seebeck_coefficient_with_scattering_by_density_of_states_microvolt_per_K": {"300 K": [-290, -118, -6, -32], "600 K": [-162, -162, -41, -28], "900 K": [-91, -101, -78, -34]}, "seebeck_coefficient_by_axis_microvolt_per_K": {"a": {"300 K": [-309, -170, -50, 5], "600 K": [14, -132, -104, -8], "900 K": [44, 9, -114, -24]}, "b": {"300 K": [-336, -188, -80, -44], "600 K": [-50, -197, -165, -77], "900 K": [-28, -75, -204, -102]}, "c": {"300 K": [-340, -172, -57, -18], "600 K": [-128, -203, -120, -35], "900 K": [-42, -78, -150, -45]}}, "conductivity_over_relaxation_time_1e18_per_ohm_m_s": {"300 K": [0.12, 1.1, 7.5, 33], "600 K": [0.8, 1.1, 6.3, 32], "900 K": [2.6, 2.7, 5.6, 31]}, "conductivity_over_relaxation_time_by_axis_1e18_per_ohm_m_s": {"a": {"300 K": [0.12, 1.0, 6.1, 13], "600 K": [0.8, 1.0, 4.8, 12], "900 K": [2.2, 2.2, 3.8, 11]}, "b": {"300 K": [0.15, 1.4, 11, 70], "600 K": [1.1, 1.6, 10, 70], "900 K": [4.1, 4.3, 9.6, 68]}, "c": {"300 K": [0.094, 0.82, 5.0, 15], "600 K": [0.47, 0.76, 4.1, 14], "900 K": [1.4, 1.5, 3.3, 13]}}, "undoped_seebeck_coefficient_microvolt_per_K": {"300 K": -63, "600 K": -19, "900 K": -5}, "undoped_seebeck_coefficient_with_scattering_by_density_of_states_microvolt_per_K": {"300 K": -313, "600 K": -156, "900 K": -90}, "undoped_seebeck_coefficient_by_axis_microvolt_per_K": {"a": {"300 K": 32, "600 K": 38, "900 K": 48}, "b": {"300 K": -53, "600 K": -23, "900 K": -23}, "c": {"300 K": -274, "600 K": -109, "900 K": -38}}, "undoped_conductivity_over_relaxation_time_1e18_per_ohm_m_s": {"300 K": 0.042, "600 K": 0.79, "900 K": 2.6}, "undoped_conductivity_over_relaxation_time_by_axis_1e18_per_ohm_m_s": {"a": {"300 K": 0.049, "600 K": 0.8, "900 K": 2.2}, "b": {"300 K": 0.053, "600 K": 1.1, "900 K": 4.1}, "c": {"300 K": 0.025, "600 K": 0.45, "900 K": 1.4}}, "undoped_carriers_of_each_sign_per_cm3": {"300 K": 2.2e+17, "600 K": 5.6e+18, "900 K": 2.4e+19}, "fermi_level_above_the_conduction_band_bottom_eV": {"300 K": [-0.04, 0.03, 0.16, 0.37], "600 K": [-0.06, -0.02, 0.13, 0.36], "900 K": [-0.05, -0.04, 0.08, 0.35]}, "conductivity_mass_in_electron_masses": {"300 K": [0.24, 0.26, 0.38, 0.86], "600 K": [0.34, 0.35, 0.45, 0.88], "900 K": [0.48, 0.48, 0.55, 0.92]}, "seebeck_mass_in_electron_masses": {"300 K": [0.36, 0.37, 0.49, 1.1], "600 K": [0.46, 0.47, 0.6, 1.1], "900 K": [0.63, 0.64, 0.72, 1.0]}, "highest_power_factor_over_relaxation_time_1e10_W_per_m_K2_s": {"300 K": 5.5, "600 K": 15, "900 K": 26}, "doping_at_that_power_factor_per_cm3": {"300 K": 5e+20, "600 K": 4e+20, "900 K": 5e+20}, "seebeck_coefficient_at_that_power_factor_microvolt_per_K": {"300 K": -51, "600 K": -92, "900 K": -120}, "with_a_coefficient_of_at_least_100_microvolt_per_K": {"highest_power_factor_over_relaxation_time_1e10_W_per_m_K2_s": {"300 K": 3.6, "600 K": 15}, "doping_at_that_power_factor_per_cm3": {"300 K": 2e+19, "600 K": 3e+20}, "seebeck_coefficient_at_that_power_factor_microvolt_per_K": {"300 K": -132, "600 K": -101}}, "gap_of_these_bands_eV": 0.2}, "structure": {"cell": {"a": 7.902, "b": 4.179, "c": 10.343}, "sites": [["La", "4c", 0.2233, 0.25, 0.1559], ["As", "4c", 0.0879, 0.25, 0.4615], ["Te", "4c", 0.0919, 0.25, 0.8491]], "relaxed_in": "r²SCAN+rVV10", "starting_structure": "a measured one from the Crystallography Open Database"}, "ground_state": {"method": "r²SCAN+rVV10", "program": "dft", "energy_above_hull_meV_per_atom": 0, "magnetic_order": "none"}, "notes_on_the_results": {"notes": ["The undoped crystal's own electrons and holes change the coefficient by 10 μV/K or more up to 10¹⁸ per cm³ at 300 K, up to 10¹⁹ at 600 K and up to 10²⁰ at 900 K, and the second set's often at heavier doping and lower temperature too. Those values hang on the gap, and on giving electrons and holes the same relaxation time. r²SCAN usually makes a gap too narrow. HSE06 gives these bands a gap of 0.39 eV.", "The bands have a gap of 0.20 eV, against a gap of 0.24 eV without spin–orbit coupling. r²SCAN puts empty f bands too low and filled ones too high, so these results would be unreliable if the narrow f bands of La lay near a band edge, which this calculation doesn't tell.", "Within 0.3 eV of their bottom, the conduction bands have minima at the zone-boundary point k = (0.5, 0, 0.5) (one valley, shared by 2 bands) and at Γ (one valley, 0.24 eV higher). Here k is in the reciprocal axes of the conventional cell. Valleys with a barrier of under 15 meV between them count as one. Where two bands cross, the interpolation can make the crossing look like a valley.", "The sums count the calculated bands' states within 1.2 eV of the band edges, with BoltzTraP2's limit on the Fermi function's argument (fd._FD_XMAX) set to 60. For the second set, our script finds the mean squared velocity at each energy in bins of 0.005 meV, on up to eight randomly shifted k-meshes.", "BoltzTraP2 interpolated the bands from 421 k-points that symmetry leaves distinct, and misses further points near the edges by about 2 meV. The crystal's lattice planes lie up to 10.3 Å apart, so each k-point near a band edge was put on a line of 12 across the zone, at right angles to those planes. As a check, the sums were repeated with lines of half as many, and with a Fourier series that is smoother from one line to the next, and on a coarser mesh of the interpolated bands, each time with other random shifts. That changes the given tables of Seebeck coefficients and conductivities by 5% or less, with a coefficient's size taken as at least 86 μV/K and at most 500.", "The highest power factor is sought among the dopings of 10¹⁷ to 10²¹ per cm³ that give the coefficient the carriers' own sign, and leave the Fermi level within 0.5 eV of the gap. At 300 and 600 K its coefficient is under 100 μV/K in size, so the carriers' own conduction of heat would leave a poor thermoelectric.", "The remaining notes are on the crystal's structure and ground state.", "In r²SCAN+rVV10, a gap as narrow as this crystal's is often half the real one, or less."]}, "run_times": {"this_property": ["r²SCAN single point, 2 runs (12 atoms): 9 s (36 k-points) and 25 s (120 k-points) on 4 vCPUs (AMD EPYC).", "r²SCAN single point with band energies (12 atoms, 72 k-points, bands at 75 k-points): 13 s on 16 vCPUs (AMD EPYC).", "r²SCAN single point with band energies, 2 runs (12 atoms, 72 k-points, bands at 11 k-points): 17 to 18 s each on 4 vCPUs (AMD EPYC).", "r²SCAN+SOC single point with band energies, 4 runs (12 atoms, 60 k-points): from 26 s (bands at 36 k-points) to 86 s (bands at 159 k-points) on 16 vCPUs (AMD EPYC), summing to 3.2 min.", "r²SCAN+SOC single point with band energies (12 atoms, 60 k-points, bands at 144 k-points): 3.3 min on 16 vCPUs (Intel Xeon).", "BoltzTraP2, band interpolation and Boltzmann transport, 4 runs (12 atoms, 10 bands): from 18 s to 39 s (both of those: 421 irreducible k-points) on 4 vCPUs (Intel Xeon), summing to 1.7 min.", "BoltzTraP2, band interpolation and search for valleys (12 atoms, 10 bands, 283 irreducible k-points): 8 s on 4 vCPUs (AMD EPYC).", "Together these used 2.0 vCPU-hours."]}}